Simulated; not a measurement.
{"formula": "MgIrPd2B", "space_group": "P4/mmm", "property": "Bader charges", "method": {"name": "r²SCAN, with Bader's analysis of the density", "program": "our DFT code", "known_error": "In our tests on over 100 crystals, our DFT code's and VASP's mean charges of an element differed by 0.01 e in the median, and by about 0.3 e at most, in perchlorates, where our DFT code's match a calculation with all the electrons."}, "notes": ["A Bader charge is not an oxidation state: in a salt it's usually smaller, and in an alloy it also counts how the atoms share the space.", "Our own script averages the atoms' charges, and gives any maximum of the density on a bond between two like atoms of a non-metal or metalloid to those atoms.", "Electrons between the atoms, as in an electride, count as an atom's unless the density has a maximum there.", "The values leave out spin–orbit coupling."], "values": {"mean_charges_e": {"Mg": 1.64, "Ir": -0.89, "Pd": -0.43, "B": 0.12}, "mean_basin_volumes_Å3": {"Mg": 5.8, "Ir": 21.9, "Pd": 18.4, "B": 5.8}}, "structure": {"cell": {"a": 4.161, "c": 4.065}, "sites": [["Mg", "1a", 0, 0, 0], ["Ir", "1c", 0.5, 0.5, 0], ["Pd", "2e", 0, 0.5, 0.5], ["B", "1d", 0.5, 0.5, 0.5]], "relaxed_in": "r²SCAN", "starting_structure": "a calculated one from the Alexandria database"}, "ground_state": {"method": "r²SCAN", "program": "our DFT code", "energy_above_hull_meV_per_atom": 97, "magnetic_order": "none"}, "run_times": {"this_property": ["Our DFT code, r²SCAN single point with Bader charges (5 atoms, 1,152 k-points): 27 s on 4 vCPUs (Intel Xeon)."]}}